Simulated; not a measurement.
{"formula": "VC10O6N3H8", "space_group": "C2", "property": "orbital make-up of the electronic states", "method": {"name": "r²SCAN+rVV10, with Löwdin's projections of the states", "program": "our DFT code", "known_error": "In our tests on 61 crystals, our DFT code and VASP agreed within 0.05 eV on a centre and 1 point on a share nine times in ten, but another choice of orbitals often changes a share by 10 to 60% of itself, and typically moves a centre by 0.1 eV, or by 0.3 for an early metal's d and 0.7 for a metal's p."}, "notes": ["Our DFT code projects the states on free atoms' orbitals, made orthogonal by Löwdin's method, and our own script averages over energy, so counts and shares are approximate.", "A shell's centre is the mean energy of the middle 80% of its filled states, over all its element's atoms, and its marks are the means around their 10% and 90% points. Its count includes its share of the bonds, so a formally empty shell has one too.", "Energies are from the valence-band top, and states are counted down to −12 eV. A shell may have gaps between its marks, so its centre is a mean and needn't be a level. Weight in a distant band can pull a mark far out, and the centre too.", "The shares of the highest filled and the lowest empty state are means over any states that are degenerate with them. Those within 0.3 eV can differ, since a flatter band nearby can outweigh that state.", "The rest of the states lies in shells that aren't named, such as most elements' outer s, or in no orbital, as between the atoms. Most metals' empty p shells aren't projected on, so their neighbours' counts and shares take in part of that weight.", "The remaining notes are on the crystal's structure and ground state.", "In a crystal of molecules, the gap in r²SCAN+rVV10 was typically 35 to 45% narrower than by G₀W₀ in our tests."], "caution": "Some of these results are doubtful; see the notes after them.", "structure": {"cell": {"a": 9.248, "b": 12.261, "c": 6.331, "beta": 131.18}, "sites": [["V", "2a", 0, -0.003, 0], ["C", "2a", 0, 0.389, 0], ["C", "2b", 0, 0.8152, 0.5], ["C", "4c", 0.0433, 0.6438, 0.4451], ["C", "4c", 0.0732, 0.2196, 0.9051], ["C", "4c", 0.0745, 0.3327, 0.8987], ["C", "4c", 0.1503, 0.1402, 0.8201], ["O", "4c", 0.1221, 0.0394, 0.85], ["O", "4c", 0.1728, 0.9224, 0.2607], ["O", "4c", 0.2313, 0.168, 0.7358], ["N", "2a", 0, 0.1674, 0], ["N", "4c", 0.068, 0.7511, 0.4131], ["H", "2a", 0, 0.4774, 0], ["H", "2b", 0, 0.9032, 0.5], ["H", "4c", 0.092, 0.5783, 0.3926], ["H", "4c", 0.1295, 0.7804, 0.3366], ["H", "4c", 0.1342, 0.3739, 0.8195]], "relaxed_in": "r²SCAN+rVV10", "starting_structure": "a measured one from the Crystallography Open Database"}, "values": {"filled_shells": {"V 3d": {"electrons_per_atom": 3.0, "centre_eV": -2.63, "lower_mark_eV": -5.0, "upper_mark_eV": -1.7}, "C 2p": {"electrons_per_atom": 2.6, "centre_eV": -4.99, "lower_mark_eV": -9.9, "upper_mark_eV": -0.8}, "O 2p": {"electrons_per_atom": 4.7, "centre_eV": -2.36, "lower_mark_eV": -6.3, "upper_mark_eV": -0.4}, "N 2p": {"electrons_per_atom": 3.6, "centre_eV": -5.51, "lower_mark_eV": -10.5, "upper_mark_eV": -1.8}, "H 1s": {"electrons_per_atom": 0.6, "centre_eV": -6.34, "lower_mark_eV": -10.4, "upper_mark_eV": -3.7}}, "shares_within_0.3_eV_of_the_valence_band_top_percent": {"O 2p": 48, "C 2p": 46, "N 2p": 3, "the rest": 2}, "shares_within_0.3_eV_of_the_conduction_band_bottom_percent": {"C 2p": 56, "N 2p": 20, "O 2p": 15, "V 3d": 5, "the rest": 4}, "shares_of_the_highest_filled_state_percent": {"C 2p": 57, "O 2p": 37, "N 2p": 4, "the rest": 1}, "shares_of_the_lowest_empty_state_percent": {"C 2p": 56, "N 2p": 21, "O 2p": 15, "V 3d": 4, "the rest": 4}}, "ground_state": {"method": "r²SCAN+rVV10", "program": "our DFT code", "energy_above_hull_meV_per_atom": 183, "magnetic_order": "none"}, "notes_on_the_results": {"notes": ["What a shell has below the lowest energy that is counted, as in the 2s bands of N, O and F, is left out, so its count can be short. That limit may run through a band here, so the marks and centres of N 2p and H 1s may depend on it.", "The remaining notes are on the crystal's structure and ground state.", "Its volume ends 6% smaller than in the measured structure from which it began. The calculation leaves out thermal and zero-point expansion."]}, "run_times": {"this_property": ["Our DFT code, r²SCAN+rVV10 single point with density of states (28 atoms, 5×5×5 k-mesh, 10×10×10 k-mesh for the density of states): 85 s on 16 vCPUs (Intel Xeon)."]}}